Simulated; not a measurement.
{"formula": "Hf2N", "space_group": "I4_1/amd", "property": "electric field gradients and quadrupole couplings", "method": {"name": "r²SCAN", "program": "dft", "known_error": "In our tests on 74 crystals, 83 quadrupole couplings of various elements lay typically 10% from the measured ones, and within 25% four times in five, though small ones can be far off."}, "notes": ["The gradients are for atoms at rest. Vzz is the tensor's principal value of largest size. A coupling is the size of eQVzz/h, for the isotope's tabulated quadrupole moment Q (Stone, IAEA, INDC(NDS)-0833, 2021).", "Spin–orbit coupling is left out, which can move the gradients at and beside Hf. In our tests it moved some heavy elements' by next to nothing, and Bi's in Bi₂Se₃ by over half."], "caution": "Some of these results are doubtful; see the notes after them.", "structure": {"origin_choice": 2, "cell": {"a": 4.457, "c": 9.388}, "sites": [["Hf", "8e", 0, 0.25, 0.111], ["N", "4a", 0, 0.75, 0.125]], "relaxed_in": "r²SCAN", "starting_structure": "a calculated one from the Alexandria database"}, "values": {"sites": {"Hf": {"Vzz_1e21_V_per_m2": 22.2, "asymmetry": 0.64, "isotope": "177Hf", "quadrupole_coupling_size_MHz": 1805, "highest_NQR_line_MHz": 370}, "N": {"Vzz_1e21_V_per_m2": 0.6, "asymmetry": 0.0, "Vzz_axis": "along c (towards a neighbouring Hf)", "isotope": "14N", "quadrupole_coupling_size_MHz": 0.297, "highest_NQR_line_MHz": 0.223}}}, "ground_state": {"method": "r²SCAN", "program": "dft", "energy_above_hull_meV_per_atom": 40, "magnetic_order": "none"}, "notes_on_the_results": {"notes": ["By Löwdin's projections, N's p orbital along the axis of Vzz holds 1.39 electrons, and the two across it 1.41 each on average. These counts move charge from anions to cations, so they compare only between sites with like neighbours, and to about 0.03 electron. In our tests an imbalance of under 0.2 electron followed the gradient poorly.", "At Hf, a coarser mesh of k-points may change the gradient by up to a quarter, or by 0.04 × 10²¹ V/m² where it is small.", "The remaining notes are on the crystal's structure and ground state.", "Another structure of this formula, one from OQMD in space group Pnnm, lies 34 meV per atom below the crystal."]}, "run_times": {"this_property": ["r²SCAN single point with electric field gradients (6 atoms, 4,500 k-points): 13 s on 16 vCPUs (AMD EPYC).", "r²SCAN single point with electric field gradients (6 atoms, 2,025 k-points): 15 s on 4 vCPUs (AMD EPYC).", "r²SCAN single point (6 atoms, 972 k-points): 17 s on 4 vCPUs (AMD EPYC).", "Together these used 5.6 vCPU-minutes."]}}